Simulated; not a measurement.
{"subject": "A step of wet etching: the Ga–N bond of Ga(OH)₂(H₂O)–NH₂, attacked in water by HF, with 3 further water molecules", "context": "The cluster is a free molecule that stands for one site of GaN, with no lattice to hold it. A metal starts with at most four neighbours here, fewer than it has in many solids, and so may react far more easily than its film. Its levels include its uptake of water, which is taken to be fast, so they aren't like for like with a nonmetal's. It can take up only the case's own few waters, which it shares with any second metal, so it may still have too few. The etchant is met in dilute HF. Clusters and etchants are crossed systematically, so this needn't be a workable etch, and one step's rate isn't a film's etch rate.", "cluster_smiles": "[OH][Ga:1]([OH])(<-[OH2])[NH2:2]", "etchant_smiles": "[FH:3]", "numbered_atoms": "1 is the centre, 2 leaves it, and 3 or an atom like it attacks. Protons on N, O, S and halogens are free to move, so the names are of the starting forms.", "total_charge": 0, "method": {"search": "A learned potential (OrbMol-v2), with a correction for the solvent that we fitted to DFT, searched at random for the complexes, intermediates and saddles, with protons passing directly or by way of the other molecules. It kept only paths on which the named etchant breaks the named bond, though a water may bind the centre too, and which leave the cluster's other bonds whole. So an attack by another of the molecules, on another bond or on a capping group may be faster. Most of that search ran on a quicker network that we taught to copy the potential, which then refined the lowest. A second search tried more of the waters on each metal, and other ways of sharing them and their protons, at the minima and saddles of the likelier paths, and a third did so again at those that then seemed to decide the barrier. DFT converged those that seemed clearly lower, and ωB97M-V chose among them. B3LYP-D4 binds each of a metal's ligands about 10 kJ/mol more weakly than ωB97M-V. That, and its liking for H₃O⁺, were then allowed for in choosing those forms, the paths and the side wells. All structures are closed shells, so no path by way of radicals, or of the solid's own electrons and holes, was searched.", "structures_and_vibrations": "B3LYP-D4 in PySCF, in a C-PCM continuum of water with SMD's radii (but at least 2 Å for metals), then converged the lowest candidates, followed each saddle downhill to both its ends by relaxations in short steps, and gave the vibrations, by differences of its forces. Its basis is def2-SVP on H to F, and def2-TZVP on heavier atoms without the main groups' f functions, with diffuse functions on N, chalcogens and halogens. Every structure, vibration and energy here is from DFT or beyond. ", "energies": "Final energies are single points by PySCF, in the def2-TZVPD basis with density fitting, in SMD's continuum of water at 25 °C, with SMD18's radii for Br and I and at least 2 Å for each metal. Elements past Kr have def2's scalar-relativistic core potentials, and there is no other relativity, no spin–orbit coupling and no counterpoise correction. The second continuum is C-PCM, with 1.2 times the van der Waals radii (1.32 Å for H, and at least 2.4 Å for metals) and no surface tensions. The values in a vacuum are on the same structures. There most ions with two or more negative charges don't bind their last electrons, which only the basis holds in. CCSD(T) is a composite estimate of its basis limit in a vacuum, with ωB97M-V's solvation energy added: Hartree–Fock in quadruple zeta, MP2's correlation extrapolated from triple and quadruple zeta (both by PySCF), and Psi4's DLPNO-CCSD(T) less its local MP2 in triple zeta, with its normal cut-offs, but for a tight one on pairs and looser ones on triples. The bases are jun-cc-pV(n+d)Z for H, B to F and Al to Cl, cc-pwCVnZ for the d block, and aug-cc-pwCVnZ less its highest diffuse shell for the heavier p block, with core potentials from Cu on. The d block's outer cores and the heavier p block's d shells are correlated, and other cores are frozen. On 14 small reactions of ours, the local approximation was 0.014 eV (0.6% of their mean size) from canonical CCSD(T) on average, and at most 0.04 eV (3%), and bound every complex a little too weakly.", "charges_and_bond_orders": "Charges, Wiberg's bond orders (both in intrinsic atomic orbitals) and frontier levels are ωB97M-V's in SMD. Atoms are numbered by their lines in that point's own structure, and angles are in degrees.", "free_energies": "A free energy adds to each method's energy the zero-point and thermal terms of a rigid rotor and harmonic oscillator, with Grimme's free-rotor entropy for soft modes, at 1 mol/L. Each state is the lowest arrangement that was found for it, with no symmetry number or entropy of conformers, so values are for one bond. Changes of conformer and of hydrogen bonds, the moves of protons away from an intermediate's centre or within the reactants' and products' complexes, and a metal's uptake of water are all taken to be fast.", "barriers_and_rates": "The barrier is the largest rise in free energy along the path, from the separate reactants, their complex, or any intermediate that is reached before that rise's top. B3LYP-D4, with estimated thermal terms, judges which minima off the path are so reached. But where such a minimum seemed deep enough to raise the barrier, and its way in lay within about 30 kJ/mol of that top, ωB97M-V at 25 °C settles it for all methods. Every method's barrier is along the path that is lowest by ωB97M-V, which needn't be its own lowest. Rates are Eyring's, with no tunnelling or recrossing. The continuum is that of pure water at 25 °C at every temperature, which is a rough stand-in for a hot or concentrated bath, and its own entropy is counted in the energy. Bringing molecules together costs a gas's entropy here, so a barrier from the separate reactants probably grows too fast with temperature, by roughly 15 kJ/mol in 100 K, and these rates give no reliable activation energy."}, "known_errors": "These calculations missed their check against measurements, in every method. On 31 measured rates of molecules in water, ωB97M-V's barriers are 13 kJ/mol (17%) off on average, which is over a hundredfold in rate. It orders 49 of 53 clearly different pairs of molecules' rates rightly, but its differences are about as far off as the measured ones are large. Against 19 etch rates of Si, Ge and their compounds, each taken as one site's barrier, it's 27 kJ/mol (30%) off, and orders only 16 of 21 clear pairs rightly, so it doesn't predict selectivities. Its 22 activation energies are 30 kJ/mol (51%) too low on average. No molecule tested an oxidation, fluoride's attack on Si, or any bond of Si or Ge but Si–O, and nothing tested HfO₂, ZrO₂, a low-k film or any III–V compound but AlN. For metals, ωB97M-V's barriers are 15 kJ/mol (29%) too low on average for eight exchanges on dissolved Al and Ga. Against nine etch rates of metals' oxides they are 44 (54%) too low, and order only 8 of 14 clear pairs rightly. In our own tests, three new searches in place of the one, with an earlier and less thorough way of following them up, moved 102 barriers by 4 kJ/mol (6%) on average, 13 of them by over 10, and by at most 26. Converging and vibrating the structures again in a triple-zeta basis on every atom moved 21 smaller cases' barriers by 1.2 kJ/mol (1.4%) on average, and by at most 4. The forces leave out the grid's response. Adding it, on a finer grid, moved 34 structures' free energies by 0.3 kJ/mol on average (0.4% of a typical barrier), and by at most 3.", "separate_reactants": {"about": "The zero of every level is the cluster alone at 1 mol/L, and the etchant together with its waters at 1 mol/L, each in the continuum. The cluster's form has NH₃(Ga) and OH(Ga) in place of the named form's NH₂(Ga) and OH₂(Ga), since none was found that is clearly lower by ωB97M-V. Its metal has taken up no more water there, so the other levels include any that it then binds.", "cluster": {"centre": "Ga2", "centre's_charge": 1.38, "centre's_neighbours": [{"atoms": "Ga2–N1", "group": "NH₃, which leaves", "length_ang": 2.02, "bond_order": 0.44, "charge": -0.79, "hydrogen_bonds_accepted": 0}, {"atoms": "Ga2–O3", "group": "OH", "length_ang": 1.849, "bond_order": 0.68, "charge": -0.95, "hydrogen_bonds_accepted": 0, "angle_from_the_leaving_atom": 108}, {"atoms": "Ga2–O4", "group": "OH", "length_ang": 1.847, "bond_order": 0.69, "charge": -0.95, "hydrogen_bonds_accepted": 0, "angle_from_the_leaving_atom": 100}, {"atoms": "Ga2–O5", "group": "OH", "length_ang": 1.847, "bond_order": 0.68, "charge": -0.95, "hydrogen_bonds_accepted": 0, "angle_from_the_leaving_atom": 107}], "highest_filled_eV": -10.715, "lowest_empty_eV": 0.479}, "etchant_with_its_waters": {"molecules": "HF + 3 H₂O", "highest_filled_eV": -11.694}}, "mechanism": "binding first: the metal takes a new group, beside its waters or in place of one, and the bond breaks afterwards", "lowest_path_found": [{"point": "the reactants' complex", "molecules": "GaH₆NO₃ + HF + 3 H₂O", "free_energy_at_25_C_kJ_per_mol": {"ωB97M-V": 8.4, "PBE0-D3(BJ)": 2.0, "r²SCAN-D4": 2.3, "LC-ωPBE-D3(BJ)": 7.5, "ωB97M-V in C-PCM": -0.7}, "energy_without_thermal_terms_by_ωB97M-V_kJ_per_mol": -47.6, "centre": "Ga2", "centre's_charge": 1.4, "centre's_neighbours": [{"atoms": "Ga2–N5", "group": "NH₃, which leaves", "length_ang": 2.001, "bond_order": 0.48, "charge": -0.78, "hydrogen_bonds_accepted": 0}, {"atoms": "Ga2–O1", "group": "OH", "length_ang": 1.849, "bond_order": 0.66, "charge": -0.89, "hydrogen_bonds_accepted": 1, "angle_from_the_leaving_atom": 110}, {"atoms": "Ga2–O3", "group": "OH", "length_ang": 1.847, "bond_order": 0.66, "charge": -0.89, "hydrogen_bonds_accepted": 1, "angle_from_the_leaving_atom": 109}, {"atoms": "Ga2–O4", "group": "OH", "length_ang": 1.859, "bond_order": 0.61, "charge": -0.85, "hydrogen_bonds_accepted": 1, "angle_from_the_leaving_atom": 103}]}, {"point": "saddle 1", "what": "Between the two ends of its descents, Ga2–F6 forms, H16 moves from F6 to O9, H18 moves from O7 to O1 and H21 moves from O9 to O7.", "unstable_mode_per_cm": "107i", "that_mode_mostly_changes": ["Ga2–F6", "O9–H16", "F6–H16"], "free_energy_at_25_C_kJ_per_mol": {"ωB97M-V": 23.6, "PBE0-D3(BJ)": 22.1, "r²SCAN-D4": 10.4, "LC-ωPBE-D3(BJ)": 27.1, "ωB97M-V in C-PCM": 18.2}, "energy_without_thermal_terms_by_ωB97M-V_kJ_per_mol": -37.7, "centre": "Ga2", "centre's_charge": 1.32, "centre's_neighbours": [{"atoms": "Ga2–N5", "group": "NH₃, which leaves", "length_ang": 2.055, "bond_order": 0.42, "charge": -0.78, "hydrogen_bonds_accepted": 0}, {"atoms": "Ga2–O1", "group": "OH", "length_ang": 1.871, "bond_order": 0.61, "charge": -0.9, "hydrogen_bonds_accepted": 1, "angle_from_the_leaving_atom": 95}, {"atoms": "Ga2–O3", "group": "OH", "length_ang": 1.851, "bond_order": 0.69, "charge": -0.94, "hydrogen_bonds_accepted": 0, "angle_from_the_leaving_atom": 97}, {"atoms": "Ga2–O4", "group": "OH", "length_ang": 1.869, "bond_order": 0.62, "charge": -0.9, "hydrogen_bonds_accepted": 1, "angle_from_the_leaving_atom": 93}, {"atoms": "Ga2–F6", "group": "FH", "length_ang": 2.32, "bond_order": 0.21, "charge": -0.55, "hydrogen_bonds_accepted": 0, "angle_from_the_leaving_atom": 177}], "other_changing_bonds": [{"atoms": "F6–H16", "length_ang": 1.115, "bond_order": 0.43}, {"atoms": "O9–H16", "length_ang": 1.241, "bond_order": 0.39}, {"atoms": "O9–H21", "length_ang": 1.022, "bond_order": 0.67}]}, {"point": "intermediate 1", "what": "an intermediate with the bond whole, and a new group other than water on the metal", "molecules": "GaH₅NO₂F + 4 H₂O", "free_energy_at_25_C_kJ_per_mol": {"ωB97M-V": -9.4, "PBE0-D3(BJ)": -12.7, "r²SCAN-D4": -12.5, "LC-ωPBE-D3(BJ)": -6.1, "ωB97M-V in C-PCM": -18.9}, "energy_without_thermal_terms_by_ωB97M-V_kJ_per_mol": -75.0, "centre": "Ga2", "centre's_charge": 1.43, "centre's_neighbours": [{"atoms": "Ga2–N5", "group": "NH₃, which leaves", "length_ang": 1.984, "bond_order": 0.49, "charge": -0.8, "hydrogen_bonds_accepted": 0}, {"atoms": "Ga2–O1", "group": "OH", "length_ang": 1.84, "bond_order": 0.67, "charge": -0.89, "hydrogen_bonds_accepted": 1, "angle_from_the_leaving_atom": 104}, {"atoms": "Ga2–O3", "group": "OH", "length_ang": 1.842, "bond_order": 0.67, "charge": -0.89, "hydrogen_bonds_accepted": 1, "angle_from_the_leaving_atom": 112}, {"atoms": "Ga2–F6", "group": "F", "length_ang": 1.829, "bond_order": 0.57, "charge": -0.64, "hydrogen_bonds_accepted": 0, "angle_from_the_leaving_atom": 104}]}, {"point": "saddle 2", "what": "Between the two ends of its descents, Ga2–N5 breaks.", "unstable_mode_per_cm": "131i", "that_mode_mostly_changes": ["Ga2–N5"], "free_energy_at_25_C_kJ_per_mol": {"ωB97M-V": 31.9, "PBE0-D3(BJ)": 31.7, "r²SCAN-D4": 25.7, "LC-ωPBE-D3(BJ)": 39.0, "ωB97M-V in C-PCM": 21.2}, "energy_without_thermal_terms_by_ωB97M-V_kJ_per_mol": -29.2, "centre": "Ga2", "centre's_charge": 1.41, "centre's_neighbours": [{"atoms": "Ga2–N5", "group": "NH₃, which leaves", "length_ang": 3.053, "bond_order": 0.09, "charge": -0.84, "hydrogen_bonds_accepted": 1}, {"atoms": "Ga2–O1", "group": "OH", "length_ang": 1.838, "bond_order": 0.66, "charge": -0.9, "hydrogen_bonds_accepted": 1, "angle_from_the_leaving_atom": 68}, {"atoms": "Ga2–O3", "group": "OH₂", "length_ang": 1.951, "bond_order": 0.45, "charge": -0.71, "hydrogen_bonds_accepted": 0, "angle_from_the_leaving_atom": 173}, {"atoms": "Ga2–O4", "group": "OH", "length_ang": 1.84, "bond_order": 0.66, "charge": -0.89, "hydrogen_bonds_accepted": 1, "angle_from_the_leaving_atom": 84}, {"atoms": "Ga2–F6", "group": "F", "length_ang": 1.821, "bond_order": 0.57, "charge": -0.64, "hydrogen_bonds_accepted": 0, "angle_from_the_leaving_atom": 84}]}, {"point": "the products' complex", "molecules": "GaH₃O₃F⁻ + NH₄⁺ + 3 H₂O", "free_energy_at_25_C_kJ_per_mol": {"ωB97M-V": -12.1, "PBE0-D3(BJ)": -15.9, "r²SCAN-D4": -18.4, "LC-ωPBE-D3(BJ)": -8.9, "ωB97M-V in C-PCM": -25.6}, "energy_without_thermal_terms_by_ωB97M-V_kJ_per_mol": -79.0, "centre": "Ga2", "centre's_charge": 1.41, "centre's_neighbours": [{"atoms": "Ga2–N5", "group": "NH₄, which leaves", "length_ang": 3.799, "bond_order": 0, "charge": -0.62, "hydrogen_bonds_accepted": 0}, {"atoms": "Ga2–O1", "group": "OH", "length_ang": 1.857, "bond_order": 0.63, "charge": -0.91, "hydrogen_bonds_accepted": 1}, {"atoms": "Ga2–O3", "group": "OH", "length_ang": 1.858, "bond_order": 0.63, "charge": -0.9, "hydrogen_bonds_accepted": 1}, {"atoms": "Ga2–O4", "group": "OH", "length_ang": 1.854, "bond_order": 0.64, "charge": -0.9, "hydrogen_bonds_accepted": 1}, {"atoms": "Ga2–F6", "group": "F", "length_ang": 1.84, "bond_order": 0.56, "charge": -0.65, "hydrogen_bonds_accepted": 0}]}], "barrier": {"at_25_C_kJ_per_mol": {"ωB97M-V": 41.3, "PBE0-D3(BJ)": 44.5, "r²SCAN-D4": 38.3, "LC-ωPBE-D3(BJ)": 45.0, "ωB97M-V in C-PCM": 40.1}, "range_over_the_methods_kJ_per_mol": 6.7, "that_range_as_percent_of_ωB97M-V's_barrier": 16, "by_ωB97M-V_it_runs": "from intermediate 1 to saddle 2", "its_parts_by_ωB97M-V_kJ_per_mol": {"energy_in_a_vacuum": 21.9, "the_continuum": 23.9, "zero_point_energy": -5.9, "thermal_enthalpy": -1.0, "minus_T_times_entropy": 2.4}, "the_same_rise_by_the_structures'_B3LYP-D4_kJ_per_mol": 46.9}, "rates": [{"celsius": 25, "barrier_by_ωB97M-V_kJ_per_mol": 41.3, "log10_of_the_rate_per_second_with_1_mol_per_L_of_etchant": {"ωB97M-V": 5.5, "PBE0-D3(BJ)": 5.0, "r²SCAN-D4": 6.1, "LC-ωPBE-D3(BJ)": 4.9, "ωB97M-V in C-PCM": 5.8}}, {"celsius": 80, "barrier_by_ωB97M-V_kJ_per_mol": 42.3, "log10_of_the_rate_per_second_with_1_mol_per_L_of_etchant": {"ωB97M-V": 6.6, "PBE0-D3(BJ)": 6.2, "r²SCAN-D4": 7.1, "LC-ωPBE-D3(BJ)": 5.6, "ωB97M-V in C-PCM": 6.9}}], "net_reaction": {"about": "That bond's reaction with the neutral reagent, between separate molecules in the continuum with no explicit water, each at 1 mol/L but for water, which is pure. The form of [NH2][Ga]([OH])([OH])<-[OH2] that is used has NH₃(Ga) and OH(Ga) in place of the named form's NH₂(Ga) and OH₂(Ga), since none was found that is clearly lower by ωB97M-V. Against eight measured equilibria, ωB97M-V's net reactions are 28 kJ/mol (109%) too favourable for the four in which HF replaces a borate's OH, and 6 (47%) off on average for the rest. Against the NBS tables (Wagman et al., J. Phys. Chem. Ref. Data 11, Suppl. 2, 1982), ωB97M-V in SMD hydrates a lone HF 14 kJ/mol (43%) too weakly, and a water 4 kJ/mol (16%) too strongly, which by itself makes the side with HF too high.", "smiles": "F + [NH2][Ga]([OH])([OH])<-[OH2] >> N + [OH][Ga]([OH])(<-[OH2])[F]", "free_energy_at_25_C_kJ_per_mol": {"ωB97M-V": -1.8, "PBE0-D3(BJ)": 3.0, "r²SCAN-D4": -1.8, "LC-ωPBE-D3(BJ)": 3.2, "CCSD(T)": 2.6, "ωB97M-V in C-PCM": -1.0}, "energy_without_thermal_terms_by_ωB97M-V_kJ_per_mol": 3.5}, "starts_in_the_search": 9810, "series": ["Ga(OH)₂(H₂O) bound to an element of group V, in which what changes is the group that leaves", "M(OH)₂(H₂O)–NH₂, in which what changes is the element M", "Ga(OH)₂(H₂O)–NH₂ with each etchant"], "structures_ang": {"the separate cluster": ["N -1.009 0.330 1.095", "Ga 0.373 -0.023 -0.336", "O 0.257 -1.812 -0.792", "O -0.131 1.220 -1.605", "O 2.028 0.350 0.393", "H -0.993 1.308 1.403", "H -1.960 0.133 0.764", "H -0.557 -2.003 -1.281", "H 0.431 1.177 -2.392", "H -0.851 -0.251 1.925", "H 2.411 -0.427 0.827"], "the reactants' complex": ["O -0.382 -1.881 -1.017", "Ga -0.365 -0.032 -0.971", "O 1.363 0.611 -1.066", "O -1.235 0.697 0.502", "N -1.425 0.693 -2.505", "F -1.765 3.031 0.508", "O 0.268 -0.210 2.613", "O 2.488 0.914 1.371", "O 0.270 -2.748 1.480", "H -1.262 -2.233 -1.223", "H 1.918 0.094 -1.669", "H -1.522 2.023 0.510", "H -0.775 0.426 1.337", "H -1.427 1.720 -2.504", "H -1.045 0.392 -3.409", "H 0.053 -2.486 0.547", "H 1.096 0.204 2.273", "H 0.311 -1.141 2.287", "H 2.582 1.866 1.522", "H 2.115 0.833 0.453", "H 1.144 -3.162 1.430", "H -2.404 0.389 -2.470"], "saddle 1": ["O 0.117 -1.210 1.259", "Ga 1.278 -0.260 0.141", "O 3.034 -0.013 0.674", "O 0.552 0.812 -1.207", "N 1.631 -1.831 -1.135", "F 0.823 1.561 1.505", "O -2.359 -0.309 0.674", "O -1.877 0.033 -2.027", "O -1.498 1.950 1.604", "H 0.194 -0.903 2.174", "H 3.102 0.731 1.290", "H 0.411 1.716 -0.892", "H 2.229 -1.560 -1.922", "H 0.759 -2.193 -1.534", "H 2.091 -2.614 -0.663", "H -0.271 1.770 1.552", "H -2.328 -0.231 -0.310", "H -1.490 -0.747 0.895", "H -1.783 -0.792 -2.527", "H -0.945 0.299 -1.783", "H -1.926 1.107 1.215", "H -1.743 2.684 1.018"], "intermediate 1": ["O -0.091 1.536 1.671", "Ga 0.050 2.063 -0.087", "O 1.550 1.409 -0.932", "O -1.227 -1.444 -0.936", "N -1.619 1.406 -0.934", "F -0.038 3.881 -0.266", "O 1.760 -2.038 1.516", "O 1.463 -1.313 -1.171", "O -0.803 -1.101 1.826", "H 0.728 1.681 2.169", "H -0.250 -1.486 -1.124", "H -1.636 -2.162 -1.442", "H -0.573 -0.138 1.809", "H 1.673 -1.619 -0.259", "H -2.446 1.661 -0.384", "H -1.601 0.370 -1.017", "H 0.827 -1.765 1.715", "H 1.789 -2.990 1.697", "H 1.540 -0.326 -1.123", "H 1.738 1.877 -1.760", "H -1.087 -1.294 0.906", "H -1.748 1.794 -1.874"], "saddle 2": ["O 0.657 0.537 1.476", "Ga 0.756 0.932 -0.316", "O -0.910 1.870 -0.703", "O 0.674 -0.371 -1.612", "N 3.192 -0.649 0.629", "F 1.988 2.213 -0.707", "O -1.750 -1.538 -1.907", "O -1.711 -0.546 2.155", "O -2.815 0.297 -0.194", "H -2.530 -0.039 0.695", "H -1.019 2.722 -0.247", "H -0.841 -1.136 -1.852", "H 1.371 -1.037 -1.513", "H 3.122 -1.619 0.310", "H 3.739 -0.151 -0.077", "H -2.021 -0.091 2.953", "H -2.018 -1.438 -2.832", "H -2.562 -0.424 -0.827", "H -0.809 -0.164 1.969", "H 3.767 -0.665 1.475", "H -1.751 1.283 -0.490", "H 1.471 0.013 1.616"], "the products' complex": ["O 1.084 -1.372 1.390", "Ga -0.724 -1.123 1.734", "O -1.014 0.654 2.194", "O -1.734 -1.585 0.248", "N 1.914 0.522 -0.449", "F -1.231 -2.184 3.148", "O -0.336 2.189 0.117", "O -1.436 0.319 -1.677", "O 0.860 -0.381 -2.955", "H 1.285 -2.282 1.124", "H -0.551 0.894 3.011", "H -2.669 -1.705 0.472", "H 1.693 -0.232 0.253", "H 1.280 1.324 -0.264", "H 1.714 0.164 -1.406", "H 2.893 0.814 -0.372", "H -0.610 1.708 0.950", "H -0.567 3.120 0.247", "H -1.113 1.077 -1.143", "H -1.588 -0.392 -1.001", "H 0.878 -1.344 -3.066", "H -0.029 -0.183 -2.557"]}, "run_times": ["search by a learned potential (OrbMol-v2) plus a model of solvation, 8 runs (11 to 22 atoms): 32 to 1,356 s each on 16 vCPUs (AMD EPYC, Intel Xeon).", "convergence of saddles, with the descents to their ends, by B3LYP-D4 in C-PCM water, in PySCF, 2 runs (22 atoms): 512 to 618 s each on 8 vCPUs (AMD EPYC).", "relaxation of the lowest candidates by B3LYP-D4 in C-PCM water, in PySCF, 4 runs (22 atoms): 228 to 299 s each on 8 vCPUs (AMD EPYC, Intel Xeon).", "vibrations by B3LYP-D4 in C-PCM water, in PySCF, 6 runs (22 atoms): 372 to 471 s each on 16 vCPUs (AMD EPYC, Intel Xeon).", "def2-TZVPD single points in PySCF, in four functionals in SMD water, and in ωB97M-V also in C-PCM and a vacuum, 12 runs (2 to 22 atoms): 11 to 646 s each on 4 vCPUs (AMD EPYC, Intel Xeon).", "relaxation of the lowest candidates by B3LYP-D4 in C-PCM water, in PySCF, 9 runs (2 to 11 atoms): 12 to 157 s each on 4 vCPUs (AMD EPYC, Intel Xeon).", "vibrations by B3LYP-D4 in C-PCM water, in PySCF, 6 runs (2 to 11 atoms): 7 to 186 s each on 4 vCPUs (AMD EPYC, Intel Xeon).", "search by a learned potential (OrbMol-v2) plus a model of solvation, 3 runs (2 to 9 atoms): 11 to 130 s each on 4 vCPUs (AMD EPYC)."]}